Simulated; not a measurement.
{"formula": "Rh5Cu", "space_group": "P4/mmm", "property": "optical response and colour of a metal", "method": {"name": "r²SCAN", "program": "dft", "known_error": "In our tests on 21 metals, its reflectance near 633 nm missed the measured one by 4 percentage points in the median, but by 19 to 28 in copper, TiN and AuAl₂, and in an earlier test by 38 in VN."}, "notes": ["The spectrum is that of independent particles, without local fields or spin–orbit coupling. The free electrons' damping isn't calculated, but taken as 0.1 eV. The transitions between bands are smeared by 0.1 eV, and their lifetimes, which would smooth peaks and dips, are left out.", "A reflectance is a flat surface's at normal incidence, and the colour is that of its mirror reflection in daylight. They and ε are means over polarisations. The film is free-standing and has that mean ε, and the sunlight is AM1.5G. The sphere is far smaller than the wavelength, and a value for a range is a mean over photon energy. The dip is the lowest clear local minimum from 390 to 750 nm, and its place is only rough.", "The lowest plasmon is taken as the first energy at which ε₁ rises through zero with an ε₂ under 2, or under 5 if that zero is sharp. The strongest peak of energy loss can lie far higher. Over 8 eV ε₁ often grazes zero, so the plasmon can be many eV wide, and another zero could have counted. Its energy hasn't been tested against measurement."], "structure": {"cell": {"a": 2.688, "c": 11.131}, "sites": [["Rh", "1a", 0, 0, 0], ["Rh", "2g", 0, 0, 0.3382], ["Rh", "2h", 0.5, 0.5, 0.1716], ["Cu", "1d", 0.5, 0.5, 0.5]], "relaxed_in": "r²SCAN", "starting_structure": "a calculated one from the Alexandria database"}, "values": {"unscreened_plasma_energy_of_free_electrons_eV": 7.03, "least_unscreened_plasma_energy_over_polarisations_eV": 6.36, "polarisation_of_plasmon_and_onset": "across c", "lowest_plasmon_eV": 8.9, "interband_onset_eV": null, "reflectance_percent": {"450 nm": 75, "550 nm": 79, "633 nm": 81, "650 nm": 82}, "permittivity_at_633_nm": {"ε1": -34, "ε2": 29}, "dip_in_reflectance": {"wavelength_nm": 400, "reflectance_percent": 73}, "interband_ε2": {"0.5 eV": 201, "0.75 eV": 106, "1 eV": 71, "1.25 eV": 56, "1.5 eV": 45, "2 eV": 27, "3 eV": 15, "5 eV": 4.2}, "plasmonic_quality_−ε1/ε2_at_633_nm": 1.2, "colour_CIELAB": {"L*": 91, "a*": 0, "b*": 3, "C*": 3}, "sunlight_absorbed_by_an_opaque_piece_percent": 18, "daylight_through_a_10_nm_film_percent": 12, "width_of_hyperbolic_range_eV": 0.0, "absorption_of_a_small_sphere_in_water_um2_per_um3": {"400 to 700 nm": 7.5, "700 to 1350 nm": 1.6}, "mean_interband_ε2_from_800_to_2500_nm": 85}, "ground_state": {"method": "r²SCAN", "program": "dft", "energy_above_hull_meV_per_atom": 35, "magnetic_order": "none"}, "notes_on_the_results": {"notes": ["The free electrons' plasma energy is 7.03 eV (7.4 across c and 6.4 along c). The plasmon is given for light polarised across c, where the crystal conducts best. With the transitions between bands, the lowest plasmon lies at 8.90 eV, where that polarisation's ε₁ rises through zero and ε₂, with the free electrons' part, is 1.8.", "For light polarised across c, the ε₂ of the transitions between bands is already over 1 at 0.3 eV, the lowest energy that is looked at, so no onset is given. A clear window, in which it stays under 1 just above the plasmon, is looked for only where the plasmon lies under 5 eV.", "At 633 nm, depending on the polarisation, it reflects 82% across c and 80% along c, a contrast of 2 points.", "The absorption of a small sphere of it in water has no strong, clear peak between 0.5 and 5 eV, but rises to 97 μm² per μm³ by 5 eV. The sphere's plasmon needs ε₁ near −3.5 and a small ε₂."]}, "run_times": {"this_property": ["r²SCAN single point with independent-particle optics (6 atoms, 768 k-points, 192-point k-mesh for the optics, 107 bands, k·p interpolation between the k-points): 56 s on 4 vCPUs (AMD EPYC)."]}}